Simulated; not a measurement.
{"subject": "A step of wet etching: the W–O bond of WO₂(OH)–OWO₂OH, attacked in water by HF₂⁻, with 4 further water molecules", "context": "The cluster is a free molecule that stands for one site of WO₃, as on the metal in an oxidising bath, with no lattice to hold it. A metal starts with at most four neighbours here, fewer than it has in many solids, and so may react far more easily than its film. Its levels include its uptake of water, which is taken to be fast, so they aren't like for like with a nonmetal's. It can take up only the case's own few waters, which it shares with any second metal, so it may still have too few. The etchant is met in buffered and dilute HF. Clusters and etchants are crossed systematically, so this needn't be a workable etch, and one step's rate isn't a film's etch rate.", "cluster_smiles": "[O]=[W](=[O])([OH])[O:2][W:1](=[O])(=[O])[OH]", "etchant_smiles": "[F-:3].F", "numbered_atoms": "1 is the centre, 2 leaves it, and 3 or an atom like it attacks. Protons on N, O, S and halogens are free to move, so the names are of the starting forms.", "total_charge": -1, "method": {"search": "A learned potential (OrbMol-v2), with a correction for the solvent that we fitted to DFT, searched at random for the complexes, intermediates and saddles, with protons passing directly or by way of the other molecules. It kept only paths on which the named etchant breaks the named bond, though a water may bind the centre too, and which leave the cluster's other bonds whole. So an attack by another of the molecules, on another bond or on a capping group may be faster. It also left out structures with a further bridge to a metal, which can be much lower. Most of that search ran on a quicker network that we taught to copy the potential, which then refined the lowest. A second search tried more of the waters on each metal, and other ways of sharing them and their protons, at the minima and saddles of the likelier paths, and a third did so again at those that then seemed to decide the barrier. DFT converged those that seemed clearly lower, and ωB97M-V chose among them. B3LYP-D4 binds each of a metal's ligands about 10 kJ/mol more weakly than ωB97M-V. That, and its liking for H₃O⁺, were then allowed for in choosing those forms, the paths and the side wells. All structures are closed shells, so no path by way of radicals, or of the solid's own electrons and holes, was searched.", "structures_and_vibrations": "B3LYP-D4 in PySCF, in a C-PCM continuum of water with SMD's radii (but at least 2 Å for metals), then converged the lowest candidates, followed each saddle downhill to both its ends by relaxations in short steps, and gave the vibrations, by differences of its forces. Its basis is def2-SVP on H to F, and def2-TZVP on heavier atoms without the main groups' f functions, with diffuse functions on N, chalcogens and halogens. Every structure, vibration and energy here is from DFT or beyond. ", "energies": "Final energies are single points by PySCF, in the def2-TZVPD basis with density fitting, in SMD's continuum of water at 25 °C, with SMD18's radii for Br and I and at least 2 Å for each metal. Elements past Kr have def2's scalar-relativistic core potentials, and there is no other relativity, no spin–orbit coupling and no counterpoise correction. The second continuum is C-PCM, with 1.2 times the van der Waals radii (1.32 Å for H, and at least 2.4 Å for metals) and no surface tensions. The values in a vacuum are on the same structures. There most ions with two or more negative charges don't bind their last electrons, which only the basis holds in. CCSD(T) is a composite estimate of its basis limit in a vacuum, with ωB97M-V's solvation energy added: Hartree–Fock in quadruple zeta, MP2's correlation extrapolated from triple and quadruple zeta (both by PySCF), and Psi4's DLPNO-CCSD(T) less its local MP2 in triple zeta, with its normal cut-offs, but for a tight one on pairs and looser ones on triples. The bases are jun-cc-pV(n+d)Z for H, B to F and Al to Cl, cc-pwCVnZ for the d block, and aug-cc-pwCVnZ less its highest diffuse shell for the heavier p block, with core potentials from Cu on. The d block's outer cores and the heavier p block's d shells are correlated, and other cores are frozen. On 14 small reactions of ours, the local approximation was 0.014 eV (0.6% of their mean size) from canonical CCSD(T) on average, and at most 0.04 eV (3%), and bound every complex a little too weakly.", "charges_and_bond_orders": "Charges, Wiberg's bond orders (both in intrinsic atomic orbitals) and frontier levels are ωB97M-V's in SMD. Atoms are numbered by their lines in that point's own structure, and angles are in degrees.", "free_energies": "A free energy adds to each method's energy the zero-point and thermal terms of a rigid rotor and harmonic oscillator, with Grimme's free-rotor entropy for soft modes, at 1 mol/L. Each state is the lowest arrangement that was found for it, with no symmetry number or entropy of conformers, so values are for one bond. Changes of conformer and of hydrogen bonds, the moves of protons away from an intermediate's centre or within the reactants' and products' complexes, and a metal's uptake of water are all taken to be fast.", "barriers_and_rates": "The barrier is the largest rise in free energy along the path, from the separate reactants, their complex, or any intermediate that is reached before that rise's top. B3LYP-D4, with estimated thermal terms, judges which minima off the path are so reached. But where such a minimum seemed deep enough to raise the barrier, and its way in lay within about 30 kJ/mol of that top, ωB97M-V at 25 °C settles it for all methods. Every method's barrier is along the path that is lowest by ωB97M-V, which needn't be its own lowest. Rates are Eyring's, with no tunnelling or recrossing. The continuum is that of pure water at 25 °C at every temperature, which is a rough stand-in for a hot or concentrated bath, and its own entropy is counted in the energy. Bringing molecules together costs a gas's entropy here, so a barrier from the separate reactants probably grows too fast with temperature, by roughly 15 kJ/mol in 100 K, and these rates give no reliable activation energy."}, "known_errors": "These calculations missed their check against measurements, in every method. On 31 measured rates of molecules in water, ωB97M-V's barriers are 13 kJ/mol (17%) off on average, which is over a hundredfold in rate. It orders 49 of 53 clearly different pairs of molecules' rates rightly, but its differences are about as far off as the measured ones are large. Against 19 etch rates of Si, Ge and their compounds, each taken as one site's barrier, it's 27 kJ/mol (30%) off, and orders only 16 of 21 clear pairs rightly, so it doesn't predict selectivities. Its 22 activation energies are 30 kJ/mol (51%) too low on average. No molecule tested an oxidation, fluoride's attack on Si, or any bond of Si or Ge but Si–O, and nothing tested HfO₂, ZrO₂, a low-k film or any III–V compound but AlN. For metals, ωB97M-V's barriers are 15 kJ/mol (29%) too low on average for eight exchanges on dissolved Al and Ga. Against nine etch rates of metals' oxides they are 44 (54%) too low, and order only 8 of 14 clear pairs rightly. In our own tests, three new searches in place of the one, with an earlier and less thorough way of following them up, moved 102 barriers by 4 kJ/mol (6%) on average, 13 of them by over 10, and by at most 26. Converging and vibrating the structures again in a triple-zeta basis on every atom moved 21 smaller cases' barriers by 1.2 kJ/mol (1.4%) on average, and by at most 4. The forces leave out the grid's response. Adding it, on a finer grid, moved 34 structures' free energies by 0.3 kJ/mol on average (0.4% of a typical barrier), and by at most 3.", "separate_reactants": {"about": "The zero of every level is the cluster alone at 1 mol/L, and the etchant together with its waters at 1 mol/L, each in the continuum. Its metal has taken up no more water there, so the other levels include any that it then binds. The etchant's waters are arranged as in a further search, for forms with fewer hydrogen bonds, whose softer vibrations lower the free energy. ", "cluster": {"centre": "W6", "centre's_charge": 2.16, "centre's_neighbours": [{"atoms": "W6–O5", "group": "O(W), which leaves", "length_ang": 1.892, "bond_order": 0.8, "charge": -0.81, "hydrogen_bonds_accepted": 0}, {"atoms": "W6–O7", "group": "OH", "length_ang": 1.877, "bond_order": 0.91, "charge": -0.78, "hydrogen_bonds_accepted": 0, "angle_from_the_leaving_atom": 113}, {"atoms": "W6–O8", "group": "O", "length_ang": 1.726, "bond_order": 1.68, "charge": -0.71, "hydrogen_bonds_accepted": 0, "angle_from_the_leaving_atom": 110}, {"atoms": "W6–O9", "group": "O", "length_ang": 1.725, "bond_order": 1.69, "charge": -0.71, "hydrogen_bonds_accepted": 0, "angle_from_the_leaving_atom": 109}], "highest_filled_eV": -11.31, "lowest_empty_eV": 0.129, "imaginary_modes_counted_as_real_per_cm": ["20i"]}, "etchant_with_its_waters": {"molecules": "HF₂⁻ + 4 H₂O", "highest_filled_eV": -11.241, "imaginary_modes_counted_as_real_per_cm": ["29i", "7i"]}}, "mechanism": "binding first: the metal takes a new group, beside its waters or in place of one, and the bond breaks afterwards", "lowest_path_found": [{"point": "the reactants' complex", "molecules": "W₂H₁₀O₁₁ + HF₂⁻", "free_energy_at_25_C_kJ_per_mol": {"ωB97M-V": -56.7, "PBE0-D3(BJ)": -40.0, "r²SCAN-D4": -65.9, "LC-ωPBE-D3(BJ)": -55.5, "ωB97M-V in C-PCM": -110.8}, "energy_without_thermal_terms_by_ωB97M-V_kJ_per_mol": -154.5, "centre": "W6", "centre's_charge": 2.05, "centre's_neighbours": [{"atoms": "W6–O5", "group": "O(W), which leaves", "length_ang": 1.924, "bond_order": 0.74, "charge": -0.84, "hydrogen_bonds_accepted": 0}, {"atoms": "W6–O7", "group": "O", "length_ang": 1.742, "bond_order": 1.63, "charge": -0.75, "hydrogen_bonds_accepted": 0, "angle_from_the_leaving_atom": 98}, {"atoms": "W6–O8", "group": "O", "length_ang": 1.739, "bond_order": 1.65, "charge": -0.73, "hydrogen_bonds_accepted": 0, "angle_from_the_leaving_atom": 100}, {"atoms": "W6–O9", "group": "OH", "length_ang": 1.949, "bond_order": 0.74, "charge": -0.85, "hydrogen_bonds_accepted": 0, "angle_from_the_leaving_atom": 151}, {"atoms": "W6–O14", "group": "OH₂", "length_ang": 2.325, "bond_order": 0.22, "charge": -0.76, "hydrogen_bonds_accepted": 0, "angle_from_the_leaving_atom": 78}, {"atoms": "W6–O15", "group": "OH₂", "length_ang": 2.344, "bond_order": 0.22, "charge": -0.74, "hydrogen_bonds_accepted": 0, "angle_from_the_leaving_atom": 81}]}, {"point": "saddle 1", "what": "Between the two ends of its descents, W6–F11 forms and H18 moves from F11 to F10.", "unstable_mode_per_cm": "94i", "that_mode_mostly_changes": ["W6–F11"], "free_energy_at_25_C_kJ_per_mol": {"ωB97M-V": -39.5, "PBE0-D3(BJ)": -27.5, "r²SCAN-D4": -51.9, "LC-ωPBE-D3(BJ)": -36.9, "ωB97M-V in C-PCM": -91.0}, "energy_without_thermal_terms_by_ωB97M-V_kJ_per_mol": -138.8, "centre": "W6", "centre's_charge": 2.07, "centre's_neighbours": [{"atoms": "W6–O5", "group": "O(W), which leaves", "length_ang": 1.882, "bond_order": 0.83, "charge": -0.83, "hydrogen_bonds_accepted": 0}, {"atoms": "W6–O7", "group": "O", "length_ang": 1.74, "bond_order": 1.64, "charge": -0.74, "hydrogen_bonds_accepted": 0, "angle_from_the_leaving_atom": 100}, {"atoms": "W6–O8", "group": "OH", "length_ang": 1.931, "bond_order": 0.78, "charge": -0.84, "hydrogen_bonds_accepted": 0, "angle_from_the_leaving_atom": 137}, {"atoms": "W6–O9", "group": "O", "length_ang": 1.733, "bond_order": 1.64, "charge": -0.74, "hydrogen_bonds_accepted": 0, "angle_from_the_leaving_atom": 107}, {"atoms": "W6–F11", "group": "FH", "length_ang": 3.081, "bond_order": 0.04, "charge": -0.59, "hydrogen_bonds_accepted": 1, "angle_from_the_leaving_atom": 70}, {"atoms": "W6–O12", "group": "OH₂", "length_ang": 2.315, "bond_order": 0.24, "charge": -0.76, "hydrogen_bonds_accepted": 0, "angle_from_the_leaving_atom": 80}], "other_changing_bonds": [{"atoms": "F10–H18", "length_ang": 1.175, "bond_order": 0.38}, {"atoms": "F11–H18", "length_ang": 1.113, "bond_order": 0.44}]}, {"point": "intermediate 1", "what": "an intermediate with the bond whole, and a new group other than water on the metal", "molecules": "W₂H₉O₁₀F + F⁻ + H₂O", "free_energy_at_25_C_kJ_per_mol": {"ωB97M-V": -77.1, "PBE0-D3(BJ)": -60.9, "r²SCAN-D4": -88.0, "LC-ωPBE-D3(BJ)": -77.5, "ωB97M-V in C-PCM": -132.8}, "energy_without_thermal_terms_by_ωB97M-V_kJ_per_mol": -185.6, "centre": "W6", "centre's_charge": 2.09, "centre's_neighbours": [{"atoms": "W6–O5", "group": "O(W), which leaves", "length_ang": 1.869, "bond_order": 0.88, "charge": -0.81, "hydrogen_bonds_accepted": 0}, {"atoms": "W6–O7", "group": "O", "length_ang": 1.749, "bond_order": 1.57, "charge": -0.74, "hydrogen_bonds_accepted": 1, "angle_from_the_leaving_atom": 100}, {"atoms": "W6–O8", "group": "O", "length_ang": 1.738, "bond_order": 1.65, "charge": -0.73, "hydrogen_bonds_accepted": 0, "angle_from_the_leaving_atom": 101}, {"atoms": "W6–O9", "group": "OH₂", "length_ang": 2.294, "bond_order": 0.24, "charge": -0.76, "hydrogen_bonds_accepted": 0, "angle_from_the_leaving_atom": 84}, {"atoms": "W6–F11", "group": "F", "length_ang": 1.945, "bond_order": 0.56, "charge": -0.58, "hydrogen_bonds_accepted": 0, "angle_from_the_leaving_atom": 152}, {"atoms": "W6–O12", "group": "OH₂", "length_ang": 2.31, "bond_order": 0.23, "charge": -0.74, "hydrogen_bonds_accepted": 0, "angle_from_the_leaving_atom": 79}]}, {"point": "saddle 2", "what": "Between the two ends of its descents, W6–F10 forms.", "unstable_mode_per_cm": "73i", "that_mode_mostly_changes": ["W6–F10"], "free_energy_at_25_C_kJ_per_mol": {"ωB97M-V": -48.1, "PBE0-D3(BJ)": -43.0, "r²SCAN-D4": -68.4, "LC-ωPBE-D3(BJ)": -51.2, "ωB97M-V in C-PCM": -101.6}, "energy_without_thermal_terms_by_ωB97M-V_kJ_per_mol": -144.7, "centre": "W6", "centre's_charge": 2.11, "centre's_neighbours": [{"atoms": "W6–O5", "group": "O(W), which leaves", "length_ang": 1.899, "bond_order": 0.8, "charge": -0.83, "hydrogen_bonds_accepted": 0}, {"atoms": "W6–O7", "group": "OH", "length_ang": 1.943, "bond_order": 0.76, "charge": -0.85, "hydrogen_bonds_accepted": 0, "angle_from_the_leaving_atom": 140}, {"atoms": "W6–O8", "group": "O", "length_ang": 1.734, "bond_order": 1.64, "charge": -0.74, "hydrogen_bonds_accepted": 0, "angle_from_the_leaving_atom": 107}, {"atoms": "W6–O9", "group": "O", "length_ang": 1.755, "bond_order": 1.54, "charge": -0.74, "hydrogen_bonds_accepted": 1, "angle_from_the_leaving_atom": 97}, {"atoms": "W6–F10", "group": "F", "length_ang": 3.428, "bond_order": 0, "charge": -0.64, "hydrogen_bonds_accepted": 2, "angle_from_the_leaving_atom": 71}, {"atoms": "W6–F11", "group": "F", "length_ang": 2.078, "bond_order": 0.37, "charge": -0.64, "hydrogen_bonds_accepted": 1, "angle_from_the_leaving_atom": 81}]}, {"point": "intermediate 2", "what": "an intermediate with the bond whole, and a new group other than water on the metal", "molecules": "W₂H₇O₉F₂⁻ + 2 H₂O", "free_energy_at_25_C_kJ_per_mol": {"ωB97M-V": -102.1, "PBE0-D3(BJ)": -81.3, "r²SCAN-D4": -109.9, "LC-ωPBE-D3(BJ)": -99.5, "ωB97M-V in C-PCM": -160.1}, "energy_without_thermal_terms_by_ωB97M-V_kJ_per_mol": -208.1, "centre": "W6", "centre's_charge": 2.12, "centre's_neighbours": [{"atoms": "W6–O5", "group": "O(W), which leaves", "length_ang": 1.899, "bond_order": 0.79, "charge": -0.82, "hydrogen_bonds_accepted": 0}, {"atoms": "W6–O8", "group": "O", "length_ang": 1.756, "bond_order": 1.54, "charge": -0.77, "hydrogen_bonds_accepted": 1, "angle_from_the_leaving_atom": 96}, {"atoms": "W6–O9", "group": "O", "length_ang": 1.738, "bond_order": 1.65, "charge": -0.74, "hydrogen_bonds_accepted": 0, "angle_from_the_leaving_atom": 99}, {"atoms": "W6–F10", "group": "F", "length_ang": 1.949, "bond_order": 0.56, "charge": -0.59, "hydrogen_bonds_accepted": 0, "angle_from_the_leaving_atom": 157}, {"atoms": "W6–F11", "group": "F", "length_ang": 2.072, "bond_order": 0.37, "charge": -0.64, "hydrogen_bonds_accepted": 1, "angle_from_the_leaving_atom": 83}, {"atoms": "W6–O15", "group": "OH₂", "length_ang": 2.339, "bond_order": 0.21, "charge": -0.75, "hydrogen_bonds_accepted": 0, "angle_from_the_leaving_atom": 84}]}, {"point": "saddle 3", "what": "Between the two ends of its descents, H24 moves from O14 to O5.", "unstable_mode_per_cm": "256i", "that_mode_mostly_changes": ["O14–H24", "O5–H24"], "free_energy_at_25_C_kJ_per_mol": {"ωB97M-V": -45.2, "PBE0-D3(BJ)": -46.5, "r²SCAN-D4": -68.0, "LC-ωPBE-D3(BJ)": -47.6, "ωB97M-V in C-PCM": -88.7}, "energy_without_thermal_terms_by_ωB97M-V_kJ_per_mol": -137.7, "centre": "W6", "centre's_charge": 2.2, "centre's_neighbours": [{"atoms": "W6–O5", "group": "OH(W), which leaves", "length_ang": 2.319, "bond_order": 0.23, "charge": -0.84, "hydrogen_bonds_accepted": 0}, {"atoms": "W6–O7", "group": "OH", "length_ang": 1.866, "bond_order": 0.99, "charge": -0.77, "hydrogen_bonds_accepted": 0, "angle_from_the_leaving_atom": 84}, {"atoms": "W6–O8", "group": "O", "length_ang": 1.715, "bond_order": 1.8, "charge": -0.62, "hydrogen_bonds_accepted": 0, "angle_from_the_leaving_atom": 175}, {"atoms": "W6–O9", "group": "OH", "length_ang": 1.887, "bond_order": 0.93, "charge": -0.78, "hydrogen_bonds_accepted": 0, "angle_from_the_leaving_atom": 85}, {"atoms": "W6–F10", "group": "F", "length_ang": 1.941, "bond_order": 0.58, "charge": -0.57, "hydrogen_bonds_accepted": 0, "angle_from_the_leaving_atom": 78}, {"atoms": "W6–F11", "group": "F", "length_ang": 1.945, "bond_order": 0.57, "charge": -0.58, "hydrogen_bonds_accepted": 0, "angle_from_the_leaving_atom": 79}], "other_changing_bonds": [{"atoms": "O5–H24", "length_ang": 1.124, "bond_order": 0.51}, {"atoms": "O14–H24", "length_ang": 1.321, "bond_order": 0.32}]}, {"point": "intermediate 3", "what": "an intermediate with the bond whole, and a new group other than water on the metal", "molecules": "W₂H₇O₉F₂⁻ + 2 H₂O", "free_energy_at_25_C_kJ_per_mol": {"ωB97M-V": -83.4, "PBE0-D3(BJ)": -59.9, "r²SCAN-D4": -90.6, "LC-ωPBE-D3(BJ)": -81.1, "ωB97M-V in C-PCM": -138.1}, "energy_without_thermal_terms_by_ωB97M-V_kJ_per_mol": -183.3, "centre": "W6", "centre's_charge": 2.13, "centre's_neighbours": [{"atoms": "W6–O5", "group": "OH(W), which leaves", "length_ang": 2.307, "bond_order": 0.24, "charge": -0.83, "hydrogen_bonds_accepted": 0}, {"atoms": "W6–O7", "group": "OH", "length_ang": 1.916, "bond_order": 0.83, "charge": -0.83, "hydrogen_bonds_accepted": 0, "angle_from_the_leaving_atom": 83}, {"atoms": "W6–O8", "group": "O", "length_ang": 1.765, "bond_order": 1.48, "charge": -0.77, "hydrogen_bonds_accepted": 1, "angle_from_the_leaving_atom": 86}, {"atoms": "W6–O9", "group": "O", "length_ang": 1.734, "bond_order": 1.69, "charge": -0.71, "hydrogen_bonds_accepted": 0, "angle_from_the_leaving_atom": 170}, {"atoms": "W6–F10", "group": "F", "length_ang": 2.038, "bond_order": 0.42, "charge": -0.64, "hydrogen_bonds_accepted": 1, "angle_from_the_leaving_atom": 77}, {"atoms": "W6–F11", "group": "F", "length_ang": 1.989, "bond_order": 0.49, "charge": -0.59, "hydrogen_bonds_accepted": 1, "angle_from_the_leaving_atom": 78}]}, {"point": "saddle 4", "what": "Between the two ends of its descents, W6–O5 breaks.", "unstable_mode_per_cm": "32i", "that_mode_mostly_changes": ["O5–W6"], "free_energy_at_25_C_kJ_per_mol": {"ωB97M-V": -55.4, "PBE0-D3(BJ)": -37.7, "r²SCAN-D4": -62.7, "LC-ωPBE-D3(BJ)": -51.8, "ωB97M-V in C-PCM": -110.3}, "energy_without_thermal_terms_by_ωB97M-V_kJ_per_mol": -157.5, "centre": "W6", "centre's_charge": 2.17, "centre's_neighbours": [{"atoms": "W6–O5", "group": "OH(W), which leaves", "length_ang": 3.213, "bond_order": 0.03, "charge": -0.85, "hydrogen_bonds_accepted": 0}, {"atoms": "W6–O7", "group": "O", "length_ang": 1.747, "bond_order": 1.57, "charge": -0.73, "hydrogen_bonds_accepted": 1, "angle_from_the_leaving_atom": 74}, {"atoms": "W6–O8", "group": "OH", "length_ang": 1.948, "bond_order": 0.73, "charge": -0.81, "hydrogen_bonds_accepted": 1, "angle_from_the_leaving_atom": 73}, {"atoms": "W6–O9", "group": "O", "length_ang": 1.724, "bond_order": 1.71, "charge": -0.7, "hydrogen_bonds_accepted": 0, "angle_from_the_leaving_atom": 175}, {"atoms": "W6–F10", "group": "F", "length_ang": 1.963, "bond_order": 0.53, "charge": -0.61, "hydrogen_bonds_accepted": 0, "angle_from_the_leaving_atom": 69}, {"atoms": "W6–F11", "group": "F", "length_ang": 1.961, "bond_order": 0.54, "charge": -0.57, "hydrogen_bonds_accepted": 1, "angle_from_the_leaving_atom": 86}]}, {"point": "the products' complex", "molecules": "WH₆O₆ + WH₃O₄F₂⁻ + H₂O", "free_energy_at_25_C_kJ_per_mol": {"ωB97M-V": -72.0, "PBE0-D3(BJ)": -47.6, "r²SCAN-D4": -77.2, "LC-ωPBE-D3(BJ)": -68.7, "ωB97M-V in C-PCM": -124.6}, "energy_without_thermal_terms_by_ωB97M-V_kJ_per_mol": -172.2, "centre": "W6", "centre's_charge": 2.13, "centre's_neighbours": [{"atoms": "W6–O5", "group": "OH(W), which leaves", "length_ang": 3.981, "bond_order": 0, "charge": -0.83, "hydrogen_bonds_accepted": 1}, {"atoms": "W6–O7", "group": "OH", "length_ang": 1.923, "bond_order": 0.8, "charge": -0.82, "hydrogen_bonds_accepted": 1}, {"atoms": "W6–O8", "group": "O", "length_ang": 1.741, "bond_order": 1.64, "charge": -0.74, "hydrogen_bonds_accepted": 0}, {"atoms": "W6–O9", "group": "O", "length_ang": 1.748, "bond_order": 1.56, "charge": -0.74, "hydrogen_bonds_accepted": 1}, {"atoms": "W6–F10", "group": "F", "length_ang": 1.949, "bond_order": 0.56, "charge": -0.59, "hydrogen_bonds_accepted": 0}, {"atoms": "W6–F11", "group": "F", "length_ang": 2.062, "bond_order": 0.38, "charge": -0.64, "hydrogen_bonds_accepted": 1}, {"atoms": "W6–O14", "group": "OH₂", "length_ang": 2.37, "bond_order": 0.2, "charge": -0.73, "hydrogen_bonds_accepted": 0}]}], "barrier": {"at_25_C_kJ_per_mol": {"ωB97M-V": 56.9, "PBE0-D3(BJ)": 43.7, "r²SCAN-D4": 47.2, "LC-ωPBE-D3(BJ)": 51.9, "ωB97M-V in C-PCM": 71.4}, "range_over_the_methods_kJ_per_mol": 27.7, "that_range_as_percent_of_ωB97M-V's_barrier": 49, "by_ωB97M-V_it_runs": "from intermediate 2 to saddle 3", "its_parts_by_ωB97M-V_kJ_per_mol": {"energy_in_a_vacuum": 23.5, "the_continuum": 46.8, "zero_point_energy": -13.3, "thermal_enthalpy": -2.3, "minus_T_times_entropy": 2.1}, "the_same_rise_by_the_structures'_B3LYP-D4_kJ_per_mol": 36.1}, "rates": [{"celsius": 25, "barrier_by_ωB97M-V_kJ_per_mol": 56.9, "log10_of_the_rate_per_second_with_1_mol_per_L_of_etchant": {"ωB97M-V": 2.8, "PBE0-D3(BJ)": 5.1, "r²SCAN-D4": 4.5, "LC-ωPBE-D3(BJ)": 3.7, "ωB97M-V in C-PCM": 0.3}}, {"celsius": 80, "barrier_by_ωB97M-V_kJ_per_mol": 57.8, "log10_of_the_rate_per_second_with_1_mol_per_L_of_etchant": {"ωB97M-V": 4.3, "PBE0-D3(BJ)": 6.3, "r²SCAN-D4": 5.8, "LC-ωPBE-D3(BJ)": 5.1, "ωB97M-V in C-PCM": 2.2}}], "net_reaction": {"about": "That bond's reaction with the neutral reagent, between separate molecules in the continuum with no explicit water, each at 1 mol/L but for water, which is pure. Against eight measured equilibria, ωB97M-V's net reactions are 28 kJ/mol (109%) too favourable for the four in which HF replaces a borate's OH, and 6 (47%) off on average for the rest. Against the NBS tables (Wagman et al., J. Phys. Chem. Ref. Data 11, Suppl. 2, 1982), ωB97M-V in SMD hydrates a lone HF 14 kJ/mol (43%) too weakly, and a water 4 kJ/mol (16%) too strongly, which by itself makes the side with HF too high.", "smiles": "F + [O]=[W](=[O])([OH])[O][W](=[O])(=[O])[OH] >> [O]=[W](=[O])([OH])[F] + [O]=[W](=[O])([OH])[OH]", "free_energy_at_25_C_kJ_per_mol": {"ωB97M-V": -12.1, "PBE0-D3(BJ)": -7.8, "r²SCAN-D4": -14.9, "LC-ωPBE-D3(BJ)": -10.4, "CCSD(T)": 1.3, "ωB97M-V in C-PCM": -11.5}, "energy_without_thermal_terms_by_ωB97M-V_kJ_per_mol": -3.3}, "other_saddles_or_held_points": {"about": "These are the structures' own B3LYP-D4 energies, with no thermal terms, above the reactants' complex. None is on the paths above.", "list": [{"between": ["the products' complex", "intermediate 2"], "is_a_saddle": false, "energy_kJ_per_mol": 4.6, "changing_bonds_ang": ["O–W 3.32"]}, {"between": ["intermediate 1", "an intermediate with the bond whole, and a new group other than water on the metal"], "is_a_saddle": true, "energy_kJ_per_mol": 19.4, "changing_bonds_ang": ["O–H 1.19", "O–H 1.22"]}, {"between": ["the products' complex", "intermediate 1"], "is_a_saddle": true, "energy_kJ_per_mol": 24.8, "changing_bonds_ang": ["O–W 3.37"]}, {"between": ["the products' complex", "an intermediate with the bond whole, and a new group other than water on the metal"], "is_a_saddle": true, "energy_kJ_per_mol": 28.2, "changing_bonds_ang": ["O–W 3.41"]}]}, "starts_in_the_search": 8469, "series": ["MO₂(OH)–OMO₂OH, in which what changes is the element M", "WO₂(OH)–OWO₂OH with each etchant"], "structures_ang": {"the separate cluster": ["O -0.228 2.588 -0.839", "W -0.956 1.049 -1.123", "O -0.570 0.574 -2.736", "O -2.811 1.260 -0.918", "O -0.239 -0.227 0.076", "W 1.154 -0.671 1.278", "O 2.332 -1.953 0.576", "O 2.083 0.738 1.639", "O 0.449 -1.233 2.748", "H -3.438 0.774 -1.482", "H 2.223 -2.899 0.780"], "the reactants' complex": ["O 3.341 0.668 1.346", "W 2.011 0.036 0.074", "O 3.016 0.164 -1.335", "O 2.003 -1.686 0.421", "O 0.270 0.139 -0.706", "W -1.027 -0.664 -1.878", "O 0.028 -1.009 -3.220", "O -1.915 0.747 -2.374", "O -2.453 -1.946 -2.227", "F -1.625 1.373 1.650", "F -0.944 3.086 0.258", "O 0.742 0.318 2.041", "O 1.587 2.295 0.069", "O -2.146 -0.684 0.160", "O -0.228 -2.596 -0.820", "H -1.291 2.321 0.892", "H -2.235 -2.890 -2.208", "H 3.041 0.799 2.259", "H 0.612 -0.525 2.503", "H -0.165 0.711 1.927", "H 0.648 2.609 0.094", "H 2.068 2.804 0.741", "H -3.105 -0.804 0.080", "H -2.001 0.114 0.740", "H 0.614 -2.424 -0.325", "H -0.848 -2.954 -0.165"], "saddle 1": ["O 0.423 2.831 -0.112", "W -0.444 1.808 1.014", "O 0.410 2.294 2.687", "O -1.922 2.668 1.304", "O -1.042 0.486 -0.253", "W -1.716 -0.713 -1.538", "O -3.377 -0.793 -1.027", "O -1.578 -2.602 -1.916", "O -1.749 0.146 -3.044", "F 1.056 -2.192 0.600", "F -1.176 -2.213 1.099", "O 0.556 -1.082 -1.795", "O 1.473 0.432 1.008", "O -1.109 0.077 2.354", "O 2.025 1.181 -1.635", "H 2.716 1.514 -2.227", "H -0.737 -2.903 -2.296", "H -0.088 -2.253 0.863", "H 1.306 1.942 2.815", "H 1.083 -0.241 -1.828", "H 1.310 -0.541 0.975", "H 1.970 0.620 0.184", "H -0.604 -0.044 3.173", "H -1.186 -0.815 1.922", "H 1.509 1.959 -1.327", "H 0.891 -1.564 -1.001"], "intermediate 1": ["O -1.191 -2.859 1.261", "W -1.313 -1.724 -0.051", "O -1.232 -2.706 -1.483", "O -3.224 -1.426 0.107", "O 0.500 -1.038 -0.086", "W 2.221 -0.371 0.211", "O 2.755 -0.166 -1.442", "O 3.046 -1.810 0.729", "O 1.211 1.684 0.058", "F -1.273 2.079 0.312", "F 3.452 0.866 1.070", "O 1.299 -0.134 2.315", "O -1.316 -0.037 1.650", "O -1.594 0.138 -1.364", "O 0.472 0.283 -3.095", "H 0.555 1.154 -3.512", "H 1.665 2.379 0.558", "H 0.219 1.850 0.168", "H 0.310 -0.070 2.250", "H 1.595 0.630 2.836", "H -2.064 -0.123 2.262", "H -1.379 0.882 1.226", "H -0.847 0.213 -2.021", "H -1.551 0.974 -0.820", "H 1.300 0.171 -2.579", "H -3.616 -0.841 -0.560"], "saddle 2": ["O 0.471 2.285 -0.879", "W -0.662 1.157 -1.606", "O -2.122 2.075 -1.786", "O -0.135 1.265 -3.469", "O -1.084 0.159 -0.015", "W -1.301 -1.254 1.236", "O -0.376 -2.851 1.843", "O -3.005 -1.475 1.468", "O -0.789 -0.360 2.657", "F 2.041 -0.750 0.666", "F -1.189 -2.382 -0.505", "O 1.100 -0.357 -1.682", "O 0.613 1.851 3.288", "O 2.048 1.560 1.127", "O -1.676 -0.734 -2.433", "H 0.712 0.855 -3.708", "H -1.366 -1.018 -3.308", "H 1.111 1.724 4.110", "H 0.903 -1.203 -2.113", "H 1.471 -0.582 -0.776", "H 0.073 1.028 3.175", "H -0.390 -3.579 1.202", "H 1.486 1.928 0.386", "H 2.063 0.431 0.943", "H 1.534 1.722 1.985", "H -1.530 -1.493 -1.807"], "intermediate 2": ["O -1.293 -0.677 -2.329", "W -0.489 -1.607 -1.087", "O 0.643 -2.599 -1.958", "O -1.895 -2.906 -0.755", "O 0.723 -0.277 -0.450", "W 2.279 0.569 0.234", "O 0.255 -2.546 0.914", "O 2.112 2.054 -0.688", "O 3.493 -0.325 -0.631", "F 3.476 1.324 1.574", "F 2.030 -0.811 1.759", "O -1.798 -0.517 0.522", "O -0.353 2.114 -2.149", "O -1.447 2.129 0.314", "O 0.776 1.581 1.714", "H -0.070 1.855 1.267", "H -2.101 2.820 0.496", "H 0.555 2.078 -1.779", "H -2.733 -0.771 0.480", "H -1.770 0.476 0.467", "H -0.588 1.183 -2.336", "H -0.439 -2.696 1.576", "H -1.137 2.251 -0.624", "H 0.926 -1.952 1.342", "H 0.517 0.990 2.438", "H -1.673 -3.740 -0.313"], "saddle 3": ["O -0.965 2.081 1.226", "W -0.165 2.080 -0.353", "O -1.235 2.792 -1.567", "O 1.338 2.999 -0.237", "O 0.170 0.289 -0.893", "W -1.066 -1.116 -2.262", "O -2.157 -1.291 -0.759", "O -1.862 -2.217 -3.309", "O -1.841 0.469 -2.929", "F 0.178 -2.353 -1.432", "F 0.493 -0.776 -3.373", "O -1.770 -0.482 1.715", "O 0.563 -1.833 2.333", "O 2.004 -0.750 0.340", "O 3.229 1.516 1.191", "H 2.601 2.135 0.752", "H -1.691 1.374 -2.555", "H 0.403 -2.782 2.209", "H -2.547 -0.547 2.292", "H -1.549 0.481 1.653", "H -0.309 -1.402 2.166", "H -2.009 -0.968 0.183", "H 1.542 -1.193 1.106", "H 1.018 -0.219 -0.360", "H 2.499 0.024 0.722", "H 3.127 1.686 2.140"], "intermediate 3": ["O 2.183 -0.403 -1.758", "W 0.783 -1.280 -1.188", "O 1.425 -2.663 -0.366", "O 0.191 -2.211 -2.776", "O 0.492 -0.103 0.386", "W 0.934 2.121 0.806", "O 2.656 1.660 0.105", "O 0.118 2.446 -0.726", "O 1.307 3.706 1.402", "F 1.500 1.195 2.531", "F -0.820 1.882 1.713", "O -1.332 -1.804 -0.516", "O -2.672 0.145 0.671", "O 0.181 -1.130 2.827", "O -0.470 0.378 -2.192", "H -0.322 1.242 -1.701", "H -3.206 0.658 0.045", "H -0.196 -1.692 -3.498", "H -1.863 -1.064 -0.089", "H -1.893 -2.201 -1.200", "H -2.019 0.784 1.032", "H 2.671 0.960 -0.585", "H 0.749 -1.900 2.986", "H 0.297 -0.598 1.229", "H 0.735 -0.352 3.051", "H -1.428 0.226 -2.189"], "saddle 4": ["O 3.194 1.090 1.041", "W 1.553 1.473 0.050", "O 0.824 2.666 1.095", "O 2.301 2.403 -1.218", "O -0.043 0.854 -0.847", "W -1.152 -2.123 -1.326", "O -0.361 -2.164 0.231", "O 0.545 -2.000 -2.274", "O -1.645 -3.737 -1.681", "F -1.760 -0.916 -2.750", "F -2.830 -1.461 -0.557", "O -1.043 1.375 2.813", "O 2.298 -0.461 -0.971", "O -2.469 1.062 0.444", "O 0.866 -0.163 1.577", "H 0.429 -0.920 1.111", "H 0.521 -1.849 -3.233", "H 2.834 -1.047 -0.416", "H -3.099 1.725 0.122", "H 3.093 0.501 1.804", "H 1.654 -1.037 -1.465", "H -2.816 0.197 0.148", "H -0.458 2.068 2.446", "H -1.694 1.242 2.089", "H -0.902 0.982 -0.377", "H 0.159 0.241 2.142"], "the products' complex": ["O -0.421 -3.233 -1.835", "W -0.749 -2.625 -0.239", "O -0.483 -3.980 0.814", "O -2.694 -2.697 -0.170", "O 0.967 -1.682 0.051", "W 0.322 2.216 0.539", "O 1.399 0.922 -0.392", "O 0.825 3.578 -0.424", "O -1.259 1.795 -0.075", "F -0.293 3.272 2.057", "F 0.351 0.790 2.027", "O -1.210 -1.269 1.579", "O -1.286 -0.668 -1.289", "O 2.323 2.622 1.742", "O 0.606 0.280 -2.957", "H 1.012 0.686 -2.158", "H -0.648 -0.397 -2.004", "H -3.158 -2.055 -0.730", "H -2.126 -0.955 1.631", "H -0.624 -0.488 1.758", "H -1.394 0.145 -0.742", "H 1.247 -0.042 -0.182", "H 2.522 1.929 2.394", "H 1.370 -1.850 0.918", "H 3.111 2.677 1.176", "H 0.290 1.026 -3.490"]}, "run_times": ["search by a learned potential (OrbMol-v2) plus a model of solvation (26 atoms): 589 s on 32 vCPUs (AMD EPYC).", "convergence of saddles, with the descents to their ends, by B3LYP-D4 in C-PCM water, in PySCF, 13 runs (26 atoms): 583 to 2,011 s each on 16 vCPUs (AMD EPYC, Intel Xeon).", "relaxation of the lowest candidates by B3LYP-D4 in C-PCM water, in PySCF, 13 runs (26 atoms): 265 to 1,141 s each on 16 vCPUs (AMD EPYC, Intel Xeon).", "search by a learned potential (OrbMol-v2) plus a model of solvation, 6 runs (11 to 26 atoms): 97 to 2,178 s each on 16 vCPUs (AMD EPYC).", "vibrations by B3LYP-D4 in C-PCM water, in PySCF, 10 runs (26 atoms): 815 to 1,200 s each on 32 vCPUs (AMD EPYC, Intel Xeon).", "def2-TZVPD single points in PySCF, in four functionals in SMD water, and in ωB97M-V also in C-PCM and a vacuum, 23 runs (26 atoms): 837 to 1,583 s each on 8 vCPUs (AMD EPYC, Intel Xeon).", "relaxed scan of a bond by B3LYP-D4 in C-PCM water, in PySCF (26 atoms): 1,280 s on 16 vCPUs (AMD EPYC).", "relaxation of the lowest candidates by B3LYP-D4 in C-PCM water, in PySCF (11 atoms): 675 s on 8 vCPUs (Intel Xeon).", "vibrations by B3LYP-D4 in C-PCM water, in PySCF (11 atoms): 156 s on 16 vCPUs (AMD EPYC).", "relaxation of the lowest candidates by B3LYP-D4 in C-PCM water, in PySCF, 5 runs (2 to 15 atoms): 12 to 178 s each on 4 vCPUs (AMD EPYC, Intel Xeon).", "vibrations by B3LYP-D4 in C-PCM water, in PySCF, 5 runs (2 to 15 atoms): 7 to 337 s each on 4 vCPUs (AMD EPYC, Intel Xeon).", "def2-TZVPD single points in PySCF, in four functionals in SMD water, and in ωB97M-V also in C-PCM and a vacuum, 6 runs (2 to 15 atoms): 11 to 511 s each on 4 vCPUs (AMD EPYC).", "search by a learned potential (OrbMol-v2) plus a model of solvation, 3 runs (2 to 7 atoms): 11 to 144 s each on 4 vCPUs (AMD EPYC)."]}